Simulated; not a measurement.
{"formula": "La2Rh5B4", "space_group": "Fmmm", "property": "optical response and colour of a metal", "method": {"name": "r²SCAN", "program": "dft", "known_error": "In our tests on 21 metals, its reflectance near 633 nm missed the measured one by 4 percentage points in the median, but by 19 to 28 in copper, TiN and AuAl₂, and in an earlier test by 38 in VN."}, "notes": ["The spectrum is that of independent particles, without local fields or spin–orbit coupling. The free electrons' damping isn't calculated, but taken as 0.1 eV. The transitions between bands are smeared by 0.1 eV, and their lifetimes, which would smooth peaks and dips, are left out.", "A reflectance is a flat surface's at normal incidence, and the colour is that of its mirror reflection in daylight. They and ε are means over polarisations. The film is free-standing and has that mean ε, and the sunlight is AM1.5G. The sphere is far smaller than the wavelength, and a value for a range is a mean over photon energy.", "r²SCAN misplaces the f levels of La, so the transitions from or to them are unreliable.", "The lowest plasmon is taken as the first energy at which ε₁ rises through zero with an ε₂ under 2, or under 5 if that zero is sharp. The strongest peak of energy loss can lie far higher. Over 8 eV ε₁ often grazes zero, so the plasmon can be many eV wide, and another zero could have counted. Its energy hasn't been tested against measurement."], "values": {"unscreened_plasma_energy_of_free_electrons_eV": 2.7, "least_unscreened_plasma_energy_over_polarisations_eV": 1.91, "polarisation_of_plasmon_and_onset": "along b", "lowest_plasmon_eV": 12.82, "interband_onset_eV": null, "reflectance_percent": {"450 nm": 44, "550 nm": 51, "633 nm": 52, "650 nm": 52}, "permittivity_at_633_nm": {"ε1": 3.3, "ε2": 21}, "interband_ε2": {"0.5 eV": 34, "0.75 eV": 29, "1 eV": 33, "1.25 eV": 29, "1.5 eV": 26, "2 eV": 20, "3 eV": 12, "5 eV": 9.8}, "colour_CIELAB": {"L*": 76, "a*": 1, "b*": 7, "C*": 7}, "sunlight_absorbed_by_an_opaque_piece_percent": 47, "daylight_through_a_10_nm_film_percent": 25, "width_of_hyperbolic_range_eV": 0.0, "absorption_of_a_small_sphere_in_water_um2_per_um3": {"400 to 700 nm": 15, "700 to 1350 nm": 4.5}, "mean_interband_ε2_from_800_to_2500_nm": 30}, "structure": {"cell": {"a": 5.52, "b": 10.048, "c": 11.31}, "sites": [["La", "8i", 0, 0, 0.3571], ["Rh", "4a", 0, 0, 0], ["Rh", "8e", 0.25, 0.25, 0], ["Rh", "8f", 0.25, 0.25, 0.25], ["B", "16m", 0, 0.1626, 0.1293]], "relaxed_in": "r²SCAN", "starting_structure": "a measured one from the Crystallography Open Database"}, "ground_state": {"method": "r²SCAN", "program": "dft", "energy_above_hull_meV_per_atom": 0, "magnetic_order": "none"}, "notes_on_the_results": {"notes": ["The free electrons' plasma energy is 2.70 eV (2.3 along a, 3.6 along b and 1.9 along c). The plasmon is given for light polarised along b, where the crystal conducts best. That polarisation's ε₁ first rises through zero at 1.04 eV, but with an ε₂ of 28 that is too damped to count as a plasmon. The lowest zero that is sharp, or has little loss, is the plasmon at 12.82 eV.", "Up to 8 eV, the mean ε₂ of the transitions between bands has local peaks of 34 at 0.5 eV and 34 at 1.1 eV. For light polarised along b, the ε₂ of the transitions between bands is already over 1 at 0.3 eV, the lowest energy that is looked at, so no onset is given. A clear window, in which it stays under 1 just above the plasmon, is looked for only where the plasmon lies under 5 eV.", "At 633 nm, by axis, ε is 3.5 + 21i along a, −0.51 + 13i along b and 6.9 + 27i along c. Depending on the polarisation, it reflects 52% along a, 48% along b and 55% along c, a contrast of 7 points.", "The absorption of a small sphere of it in water has no strong, clear peak between 0.5 and 5 eV, but rises to 47 μm² per μm³ by 5 eV. The sphere's plasmon needs ε₁ near −3.5 and a small ε₂.", "From 5.76 eV to 6.81 eV, ε₁ is negative for one polarisation and positive for another, and that is the widest of several such stretches. But to count as hyperbolic it has to be larger in size than ε₂ in both, and no such range is 0.05 eV wide. Within that stretch it comes nearest at 6.40 eV, where ε is 0.05 + 7.0i along a, 1.5 + 8.0i along b and −1.2 + 8.8i along c."]}, "run_times": {"this_property": ["r²SCAN single point with independent-particle optics (11 atoms, 8×8×8 k-mesh, 98 empty bands): 22 min on 4 vCPUs (AMD EPYC)."]}}